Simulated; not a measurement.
{"formula": "Tm2Ti2O7", "space_group": "Fd-3m", "property": "band gap", "method": {"name": "HSE06, without phonons or spin–orbit coupling", "program": "our DFT code"}, "notes": ["Real 4f levels can lie within the gap, and absorb light below it.", "The remaining notes are on the crystal's structure and ground state.", "A real form can lie above another if it is made at high pressure or temperature. DFT can also misrank two forms, as r²SCAN puts rutile above anatase, and hcp Co above bcc.", "Tm is calculated as trivalent, with its 4f electrons held in the core, so their moment and levels are left out. Its PAW file is pslibrary's, regenerated with an added f projector that was set by agreement with VASP.", "Tm's empty 4f level may really lie below the conduction band, and narrow the gap."], "structure": {"origin_choice": 2, "cell": {"a": 9.996}, "sites": [["Tm", "16c", 0, 0, 0], ["Ti", "16d", 0.5, 0.5, 0.5], ["O", "8a", 0.125, 0.125, 0.125], ["O", "48f", 0.4176, 0.125, 0.125]], "relaxed_in": "r²SCAN", "starting_structure": "a calculated one from the Materials Project"}, "values": {"band_gap_eV": 4.41, "gap_type": "indirect, but nearly direct", "valence_top_at": "X", "conduction_bottom_at": "Γ", "least_direct_gap_eV": 4.42, "least_direct_gap_at": "Γ"}, "ground_state": {"method": "r²SCAN", "program": "our DFT code", "energy_above_hull_meV_per_atom": 16, "band_gap_eV": 3.2, "magnetic_order_without_4f_moments": "none"}, "notes_on_the_results": {"notes": ["The remaining notes are on the crystal's structure and ground state.", "The crystal lies 16 meV per atom above another structure of this formula, one from the Materials Project in space group P2_1."], "on_the_method": {"known_error": "In our tests on 35 oxides of early transition metals to which it gave over 4 eV, HSE06's gap was always wider than the measured one, mostly an edge of absorption, by 1.0 eV on average."}}, "run_times": {"this_property": ["Our DFT code, HSE06 single point with band energies (22 atoms, 3×3×3 k-mesh, bands at 3 k-points): 67 s on 16 vCPUs (AMD EPYC)."]}}